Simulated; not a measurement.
{"formula": "Ac3O4Br", "space_group": "Cmcm", "property": "spin–orbit splittings at the band edges", "method": {"name": "r²SCAN with spin–orbit coupling", "program": "dft", "known_error": "In our tests on 11 semiconductors with no atom heavier than tellurium, r²SCAN's split-off energies were typically 5% under the measured ones (in Carrier and Wei, arXiv:cond-mat/0403409), while its gaps are usually too narrow, and its spin splittings have had only one test against measurement (Sakano et al., arXiv:1205.3005)."}, "notes": ["The bands, and so the gap, were made self-consistent with spin–orbit coupling, with no atom moved.", "The crystal has an inversion, which with time reversal keeps every level twofold, so no band's spins are split.", "The remaining notes are on the crystal's structure and ground state.", "The gap in r²SCAN is typically 20 to 30% too narrow, by our tests.", "With spin–orbit coupling a gap in r²SCAN is usually too narrow, so it needn't be nearer the real one than the gap without."], "structure": {"cell": {"a": 4.412, "b": 13.091, "c": 12.849}, "sites": [["Ac", "4c", 0, 0.3774, 0.25], ["Ac", "8f", 0, 0.3241, 0.6006], ["O", "4c", 0, 0.5619, 0.25], ["O", "4c", 0, 0.7954, 0.25], ["O", "8f", 0, 0.2659, 0.0903], ["Br", "4a", 0, 0, 0]], "relaxed_in": "r²SCAN", "starting_structure": "a guess, made by putting other elements into another crystal's structure, and relaxing or resizing it with learned potentials"}, "values": {"r²SCAN_gap_without_the_coupling_eV": 3.45, "r²SCAN_gap_with_the_coupling_eV": 3.33, "valence_top_at": "Γ", "conduction_bottom_at": "Γ", "valence_spin_splitting_meV": 0, "valence_spin_splitting_coefficient_α_eV_Å": 0, "conduction_spin_splitting_meV": 0, "conduction_spin_splitting_coefficient_α_eV_Å": 0}, "ground_state": {"method": "r²SCAN", "program": "dft", "energy_above_hull_meV_per_atom": 11, "magnetic_order": "none"}, "notes_on_the_results": {"notes": ["Without the coupling, neither edge is a threefold level that lies clear of the other bands, so no split-off energy is given."]}, "run_times": {"this_property": ["r²SCAN+SOC single point with band energies (16 atoms, 24 k-points, with a search for the band edges over many further k-points): 4.8 min on 16 vCPUs (AMD EPYC)."]}}